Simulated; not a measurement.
{"formula": "Ba2LaTe3", "space_group": "C2/m", "property": "Bader charges", "method": {"name": "r²SCAN+rVV10, with Bader's analysis of the density", "program": "our DFT code", "known_error": "In our tests on over 100 crystals, our DFT code's and VASP's mean charges of an element differed by 0.01 e in the median, and by about 0.3 e at most, in perchlorates, where our DFT code's match a calculation with all the electrons."}, "notes": ["A Bader charge is not an oxidation state: in a salt it's usually smaller, and in an alloy it also counts how the atoms share the space.", "Our own script averages the atoms' charges, and gives any maximum of the density on a bond between two like atoms of a non-metal or metalloid to those atoms.", "Electrons between the atoms, as in an electride, count as an atom's unless the density has a maximum there.", "The values leave out spin–orbit coupling."], "caution": "The crystal's structure or ground state is in some doubt; see the notes after the results.", "structure": {"cell": {"a": 8.3, "b": 14.371, "c": 8.371, "beta": 109.35}, "sites": [["Ba", "2a", 0, 0, 0], ["Ba", "2d", 0, 0.5, 0.5], ["Ba", "4g", 0, 0.3375, 0], ["La", "4h", 0, 0.1676, 0.5], ["Te", "4i", 0.2313, 0, 0.732], ["Te", "8j", 0.2481, 0.1731, 0.2636]], "relaxed_in": "r²SCAN+rVV10", "starting_structure": "a calculated one from the Alexandria database"}, "values": {"mean_charges_e": {"Ba": 1.32, "La": 1.65, "Te": -1.43}, "mean_basin_volumes_Å3": {"Ba": 29.4, "La": 25.4, "Te": 50.5}}, "ground_state": {"method": "r²SCAN+rVV10", "program": "our DFT code", "energy_above_hull_meV_per_atom": 32, "magnetic_order": "none"}, "notes_on_the_results": {"notes": ["The remaining notes are on the crystal's structure and ground state.", "Another structure of this formula, one from OQMD in space group P-3m1, lies 6 meV per atom below the crystal."]}, "run_times": {"this_property": ["Our DFT code, r²SCAN+rVV10 single point with Bader charges (12 atoms, 192 k-points): 38 s on 16 vCPUs (Intel Xeon)."]}}